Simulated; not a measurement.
{"formula": "K2NaAlO3", "space_group": "Cmme", "property": "spin–orbit splittings at the band edges", "method": {"name": "r²SCAN with spin–orbit coupling", "program": "dft", "known_error": "In our tests on 11 semiconductors with no atom heavier than tellurium, r²SCAN's split-off energies were typically 5% under the measured ones (in Carrier and Wei, arXiv:cond-mat/0403409), while its gaps are usually too narrow, and its spin splittings have had only one test against measurement (Sakano et al., arXiv:1205.3005)."}, "notes": ["The bands, and so the gap, were made self-consistent with spin–orbit coupling, with no atom moved.", "The crystal has an inversion, which with time reversal keeps every level twofold, so no band's spins are split.", "Coordinates of k are in the reciprocal axes of the conventional cell.", "The remaining notes are on the crystal's structure and ground state.", "The gap in r²SCAN is typically 20 to 30% too narrow, by our tests."], "values": {"r²SCAN_gap_without_the_coupling_eV": 3.83, "r²SCAN_gap_with_the_coupling_eV": 3.83, "valence_top_at": "zone-boundary point k = (0, 1, 0.5)", "conduction_bottom_at": "Γ", "valence_spin_splitting_meV": 0, "valence_spin_splitting_coefficient_α_eV_Å": 0, "conduction_spin_splitting_meV": 0, "conduction_spin_splitting_coefficient_α_eV_Å": 0}, "structure": {"cell": {"a": 5.886, "b": 10.966, "c": 6.58}, "sites": [["K", "4a", 0.25, 0, 0], ["K", "4g", 0, 0.25, 0.3509], ["Na", "4b", 0.25, 0, 0.5], ["Al", "4g", 0, 0.25, 0.842], ["O", "4e", 0.25, 0.25, 0], ["O", "8m", 0, 0.115, 0.6965]], "relaxed_in": "r²SCAN", "starting_structure": "a calculated one, made by putting other elements into a structure from the Materials Project or the Crystallography Open Database and relaxing it with the learned potential PET-OMat"}, "ground_state": {"method": "r²SCAN", "program": "dft", "energy_above_hull_meV_per_atom": 0, "magnetic_order": "none"}, "notes_on_the_results": {"notes": ["Without the coupling, neither edge is a threefold level that lies clear of the other bands, so no split-off energy is given."]}, "run_times": {"this_property": ["r²SCAN+SOC single point with band energies (14 atoms, 48 k-points, with a search for the band edges over many further k-points): 8 s on 16 vCPUs (Intel Xeon)."]}}